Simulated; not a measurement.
{"formula": "TlTcHBr6", "space_group": "P1", "property": "refractive index and optical absorption", "method": {"name": "r²SCAN+rVV10 by independent particles, moved to HSE06's gap, without excitons, local fields, phonons or spin–orbit coupling", "program": "dft", "known_error": "We have no test on magnets, and in our tests on 54 other crystals with direct gaps over 1.2 eV, it missed the refractive index measured below the gap by 3% on average."}, "notes": ["In a magnet one shift for all transitions is crude, and those within an ion's own shell, which colour many such crystals, are missing. With Tl, spin–orbit coupling could lower the edge by anything from almost nothing to about 1.2 eV, and no value from this spectrum is corrected for that. If p, d or f levels of Tl form a band edge, spin–orbit coupling mixes them, which can brighten a weak or forbidden transition, though not one that parity forbids, and can shrink the spread between polarisations.", "Spin–orbit coupling, which is left out, may change the gap and this spectrum.", "The onsets share the error of HSE06's gap. In our one test on a magnet of a 4d or 5d metal HSE06's gap was about 2 eV wider than the measured one, and in 44 magnetic insulators of 3d metals it missed by 0.7 eV on average.", "The remaining notes are on the crystal's structure and ground state.", "Without a U, the gap in r²SCAN+rVV10 of a compound with moments on an open d shell can be several times too narrow.", "r²SCAN+rVV10 can choose the wrong magnetic order, or give one to a crystal that really has none."], "caution": "The crystal's structure or ground state is in some doubt; see the notes after the results.", "values": {"refractive_index_at_long_wavelengths": 2.22, "electronic_permittivity": 4.92, "refractive_index_at_589_nm": 2.45, "refractive_index_at_589_nm_by_polarisation": {"at 28° from b": 2.3, "nearly perpendicular to the ab plane": 2.49, "at 53° from a": 2.57}, "birefringence_at_long_wavelengths": 0.186, "birefringence_at_589_nm": 0.269, "abbe_number": null, "onset_of_direct_absorption_at_1_per_μm_eV": 2.37, "onset_above_band_gap_eV": 0.09, "onset_of_direct_absorption_at_10_per_μm_eV": 2.69, "direct_absorption_at_589_nm_per_μm": 0, "efficiency_of_an_ideal_solar_cell_0.5_μm_thick_by_direct_absorption_percent": 15.0}, "structure": {"cell": {"a": 6.481, "b": 7.111, "c": 7.404, "alpha": 60.73, "beta": 78.55, "gamma": 63.76}, "sites": [["Tl", "1a", 0, 0, 0], ["Tc", "1a", 0.1886, 0.215, 0.3736], ["H", "1a", 0.6971, 0.1975, 0.3914], ["Br", "1a", 0.4169, 0.8952, 0.6993], ["Br", "1a", 0.4272, 0.4437, 0.2978], ["Br", "1a", 0.4526, 1.002, 0.1754], ["Br", "1a", 0.9077, 0.4376, 0.5564], ["Br", "1a", 0.9424, 0.9735, 0.4783], ["Br", "1a", 0.9561, 0.5153, 0.0457]], "relaxed_in": "r²SCAN+rVV10", "starting_structure": "a calculated one from the Alexandria database"}, "ground_state": {"method": "r²SCAN+rVV10", "program": "dft", "energy_above_hull_meV_per_atom": 52, "magnetic_order": "antiferromagnetic"}, "notes_on_the_results": {"notes": ["Every transition is moved up by 0.81 eV, which makes the least direct gap 2.28 eV, as in HSE06. That is also its band gap.", "The transition across r²SCAN+rVV10's least direct gap is weak: its Kane energy 2|p|²/m is 0.02 eV, as a mean over polarisations. No transition at that point up to 3.0 eV higher has a mean Kane energy of 1 eV.", "Some polarisation reaches 1 per μm at 2.30 eV, and at 2.41 eV all of them do, a spread of 0.11 eV. The first polarisation lies at 39° from c and the last at 22° from b, 77° apart.", "Up to 9 eV, the mean ε₂, smoothed by 0.1 eV, has peaks of 4.0 at 3.4 eV and 5.4 at 6.5 eV.", "The mean index rises by 0.3363 from 656 to 486 nm, for an Abbe number of 4.3, which doesn't count, since the crystal absorbs at or near those wavelengths.", "Sunlight (AM1.5G) offers 9.3 mA/cm² above the band gap of 2.28 eV, of which a film 500 nm thick on a mirror, with no reflection at its front, absorbs 8.2. With only the radiative loss of a perfect absorber with that gap, a film's efficiency would be 15.0%.", "The remaining notes are on the crystal's structure and ground state.", "The crystal's relaxation moved far from the starting structure.", "The crystal's strongest bonds, judged by their lengths, formed layers before its relaxation, and now form a three-dimensional network."]}, "run_times": {"this_property": ["HSE06 single point with band energies (18 atoms, 18 k-points, bands at 9 k-points, spin-polarised): 48 s on 32 vCPUs (AMD EPYC).", "r²SCAN+rVV10 single point with independent-particle optics (18 atoms, 90 k-points, 175 bands, k·p interpolation between the k-points, spin-polarised): 4.5 min on 16 vCPUs (Intel Xeon).", "r²SCAN+rVV10 single point with independent-particle optics (18 atoms, 90 k-points, 1 k-point for the optics, 39 empty bands, spin-polarised): 2.5 min on 16 vCPUs (Intel Xeon).", "Together these used 2.3 vCPU-hours."]}}